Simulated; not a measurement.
{"formula": "Ca3B2N4", "space_group": "Immm", "property": "band gap", "method": {"name": "HSE06, without phonons or spin–orbit coupling, but for the values that name the coupling", "program": "dft", "known_error": "In our tests on 150 semiconductors to which it gave 1 to 4 eV, HSE06 missed the measured gap by 0.3 eV on average, and was up to about 1 eV too narrow in ionic ones."}, "notes": ["HSE06's band edges were sought on its k-mesh, at points where the ground state's bands lie at or near their edges, and where its own levels pointed to a narrower gap. So a place that symmetry doesn't fix is usually taken from those bands, and is only rough.", "Coordinates of k are in the reciprocal axes of the conventional cell."], "caution": "The crystal's structure or ground state is in some doubt; see the notes after the results.", "structure": {"cell": {"a": 3.538, "b": 6.401, "c": 10.804}, "sites": [["Ca", "2a", 0, 0, 0], ["Ca", "4j", 0.5, 0, 0.2951], ["B", "4h", 0, 0.2163, 0.5], ["N", "8l", 0, 0.2481, 0.378]], "relaxed_in": "r²SCAN", "starting_structure": "a calculated one from the Open Quantum Materials Database"}, "values": {"band_gap_eV": 2.52, "gap_type": "indirect", "valence_top_at": "near k = (0.22, 0, 1)", "conduction_bottom_at": "zone-boundary point k = (0, 0, 1)", "least_direct_gap_eV": 2.67, "least_direct_gap_at": "zone-boundary point k = (0, 0, 1)", "band_gap_with_spin_orbit_eV": 2.52}, "ground_state": {"method": "r²SCAN", "program": "dft", "energy_above_hull_meV_per_atom": 93, "band_gap_eV": 1.79, "magnetic_order": "none"}, "notes_on_the_results": {"notes": ["Spin–orbit coupling doesn't change the gap in r²SCAN on this structure, and so is taken not to change HSE06's.", "The remaining notes are on the crystal's structure and ground state.", "The crystal lies 93 meV per atom above another structure of this formula, one from the Materials Project in space group Cmce."]}, "run_times": {"this_property": ["HSE06 single point with band energies (9 atoms, 135 k-points, bands at 6 k-points): 14 s on 16 vCPUs (Intel Xeon).", "r²SCAN+SOC single point with band energies (9 atoms, 96 k-points, with a search for the band edges over many further k-points): 9 s on 16 vCPUs (Intel Xeon).", "Together these used 6.1 vCPU-minutes.", "Of these, the runs added for a study of the band edges with spin–orbit coupling (methods run: r²SCAN+SOC) used 2.4 vCPU-minutes.", "A calculation may also rest on runs that weren't added for it."]}}